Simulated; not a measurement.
{"formula": "Ca3Ni2P3", "space_group": "Cmcm", "property": "electric field gradients and quadrupole couplings", "method": {"name": "r²SCAN", "program": "our DFT code", "known_error": "In our tests on 74 crystals, 83 quadrupole couplings of various elements lay typically 10% from the measured ones, and within 25% four times in five, though small ones can be far off."}, "notes": ["The gradients are for atoms at rest. Vzz is the tensor's principal value of largest size. A coupling is the size of eQVzz/h, for the isotope's tabulated quadrupole moment Q (Stone, IAEA, INDC(NDS)-0833, 2021). A site's number counts its element's sites in the structure's order.", "The gradient at Ni is less sure than the known error says. In our repeats of gradients over 0.3 × 10²¹ V/m² that passed our other checks, our DFT code's and VASP's sizes differed by over a quarter at 17 of 48 sites of Ni and 12 of 44 of Ir, against 4% of all others."], "caution": "Some of these results are doubtful; see the notes after them.", "structure": {"cell": {"a": 3.986, "b": 10.695, "c": 13.656}, "sites": [["Ca", "4c", 0, 0.1456, 0.25], ["Ca", "8f", 0, 0.4242, 0.1054], ["Ni", "8f", 0, 0.2768, 0.5931], ["P", "4c", 0, 0.8365, 0.25], ["P", "8f", 0, 0.1482, 0.0449]], "relaxed_in": "r²SCAN", "starting_structure": "a calculated one from the Alexandria database"}, "values": {"sites": {"Ca1": {"Vzz_1e21_V_per_m2": -2.93, "asymmetry": 0.43, "Vzz_axis": "along c (towards a neighbouring P)", "isotope": "43Ca", "quadrupole_coupling_size_MHz": 2.89, "highest_NQR_line_MHz": 0.607}, "Ca2": {"Vzz_1e21_V_per_m2": 1.13, "asymmetry": 0.37, "Vzz_axis": "at 82° to its shortest bond (to Ni)", "isotope": "43Ca", "quadrupole_coupling_size_MHz": 1.11, "highest_NQR_line_MHz": 0.235}, "Ni": {"Vzz_1e21_V_per_m2": 2.91, "asymmetry": 0.61, "isotope": "61Ni", "quadrupole_coupling_size_MHz": 11.4, "highest_NQR_line_MHz": 6.04}, "P1": {"Vzz_1e21_V_per_m2": -4.17, "asymmetry": 0.6}, "P2": {"Vzz_1e21_V_per_m2": 4.46, "asymmetry": 0.57}}}, "ground_state": {"method": "r²SCAN", "program": "our DFT code", "energy_above_hull_meV_per_atom": 98, "magnetic_order": "none"}, "notes_on_the_results": {"notes": ["At Ni, P1 and P2, a coarser mesh of k-points may change the gradient by up to a quarter, or by 0.04 × 10²¹ V/m² where it is small.", "The remaining notes are on the crystal's structure and ground state.", "Another structure of this formula, one from Alexandria in space group Cmcm too but with its atoms arranged differently, lies 36 meV per atom below the crystal."]}, "run_times": {"this_property": ["Our DFT code, r²SCAN single point with electric field gradients, 2 runs (16 atoms): 12 s (648 k-points) and 23 s (324 k-points) on 16 vCPUs."]}}